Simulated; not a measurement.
{"formula": "Rb3NiO3", "space_group": "C2/m", "property": "effective masses", "method": {"name": "r²SCAN+U without spin–orbit coupling or phonons, as the bare bands' conductivity masses, averaged over each edge's carriers at 300 K", "program": "The DFT code and BoltzTraP2 26.3.1"}, "notes": ["A carrier's mass is the harmonic mean over directions.", "The distance to the next band is the least at one k-point, among the states within 0.1 eV of the edge.", "The moments are held in their order, which a real crystal may have lost at 300 K. Another order, even of nearly the same energy, can halve or double a heavy mass.", "Values are capped at 50 mₑ. A heavier mass is only rough, and the interpolation's noise can make it far too light.", "These masses can depend strongly on the U, and with the same U two codes differed by a quarter in one of our tests. Real carriers in such a crystal may hop as small polarons, which are left out.", "The remaining notes are on the crystal's structure and ground state.", "In our tests on oxides, the gap in r²SCAN with a U missed measured ones by 0.5 eV on average, and was about as often too wide as too narrow.", "r²SCAN+U can choose the wrong magnetic order, or give one to a crystal that really has none."], "caution": "Some of these results are doubtful; see the notes after them.", "values": {"electron_mass_mₑ": 40, "electron_masses_by_direction_mₑ": {"along b": 21, "along a": 37, "normal to the ab plane": "over 50"}, "electron_density_of_states_mass_mₑ": 15, "effective_density_of_conduction_states_at_300_K_per_cm3": 1.4e+21, "distance_to_the_next_conduction_band_of_its_spin_eV": 0.03, "hole_mass_mₑ": 8.3, "hole_masses_by_direction_mₑ": {"along b": 3.9, "along a": 9.8, "normal to the ab plane": "over 50"}, "hole_density_of_states_mass_mₑ": 6.3, "effective_density_of_valence_states_at_300_K_per_cm3": 4e+20, "distance_to_the_next_valence_band_of_its_spin_eV": 0.13}, "structure": {"cell": {"a": 7.482, "b": 11.328, "c": 6.682, "beta": 103.17}, "sites": [["Rb", "4g", 0, 0.1846, 0], ["Rb", "4h", 0, 0.2581, 0.5], ["Rb", "4i", 0.3742, 0, 0.1597], ["Ni", "4i", 0.1688, 0, 0.6455], ["O", "4i", 0.0905, 0, 0.3495], ["O", "8j", 0.2132, 0.3682, 0.2337]], "relaxed_in": "r²SCAN+U (U = 2.4 eV on Ni)", "starting_structure": "a guess, made by putting other elements into another crystal's structure, and relaxing or resizing it with learned potentials"}, "ground_state": {"method": "r²SCAN+U", "program": "dft", "energy_above_hull_meV_per_atom": 0, "magnetic_order": "antiferromagnetic"}, "notes_on_the_results": {"notes": ["Electrons: 21.0 mₑ along b, 37.2 along a and 790 normal to the ab plane, with a harmonic mean of 39.6. Their density-of-states mass, with all bands and valleys, is 14.5 mₑ. At the edge's own wavevector, the next band of its spin lies 0.09 eV higher. Among the states within 0.1 eV of the edge, that vertical distance falls to about 0.03 eV.", "Holes: 3.87 mₑ along b, 9.81 along a and 810 normal to the ab plane, with a harmonic mean of 8.30. Their density-of-states mass, with all bands and valleys, is 6.35 mₑ. At the edge's own wavevector, the next band of its spin lies 0.21 eV lower. Among the states within 0.1 eV of the edge, that vertical distance falls to about 0.13 eV.", "The gap of these bands, 1.64 eV, is well under HSE06's, 2.84, but HSE06 can overstate the gaps of such compounds, so either may be the nearer.", "The magnetic cell is twice as large as the crystal's primitive cell. That folds the bands, so the next band can be the same one, brought from another wavevector."], "on_the_method": {"known_error": "We have no test on magnets or on bands as narrow as its electrons' and holes', whose masses depend strongly on the functional and the U, and whose real carriers often hop as small polarons."}}, "run_times": {"this_property": ["r²SCAN+U single point with band energies, 4 runs (28 atoms, 80 k-points, spin-polarised): from 33 s (bands at 34 k-points) to 4.9 min (bands at 320 k-points) on 16 vCPUs, summing to 9.3 min.", "BoltzTraP2, band interpolation and Boltzmann transport (28 atoms, 16 bands, 123 irreducible k-points): 6 s on 4 vCPUs (AMD EPYC).", "Together these used 2.5 vCPU-hours."]}}